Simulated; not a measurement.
{"formula": "FeSO4", "space_group": "Cmcm", "property": "electric field gradients and quadrupole couplings", "method": {"name": "r²SCAN+U (U = 2.5 eV on Fe)", "program": "dft", "known_error": "In our tests on 74 crystals, none a known magnet or with a U, 83 quadrupole couplings lay typically 10% from the measured ones, but small ones can be far off, and in four salts with nearly degenerate d orbitals Fe's Mössbauer splittings were mostly 1.6 to 3 times too large."}, "notes": ["The gradients are for atoms at rest. Vzz is the tensor's principal value of largest size. A coupling is the size of eQVzz/h, for the isotope's tabulated quadrupole moment Q (Stone, IAEA, INDC(NDS)-0833, 2021). A site's number counts its element's sites in the structure's order.", "The gradients are those of the magnetic state, whose order, uneven filling of the orbitals or slight distortion can give a site a gradient or an asymmetry that the structure's symmetry forbids. Where it makes a site's atoms differ, the largest is given. An NQR line leaves out the hyperfine field of that order, which would split it.", "The remaining notes are on the crystal's structure and ground state.", "A crystal with this formula and space group has been made, but this one began from another, predicted structure, and needn't have the same arrangement of atoms.", "In our tests on oxides, the gap in r²SCAN with a U missed measured ones by 0.5 eV on average, and was about as often too wide as too narrow.", "r²SCAN+U can choose the wrong magnetic order, or give one to a crystal that really has none."], "caution": "The crystal's structure or ground state is in some doubt; see the notes after the results.", "values": {"sites": {"Fe": {"Vzz_1e21_V_per_m2": 17.6, "asymmetry": 0.54}, "S": {"Vzz_1e21_V_per_m2": -2.93, "asymmetry": 0.23, "isotope": "33S", "quadrupole_coupling_size_MHz": 4.91, "highest_NQR_line_MHz": 2.48}, "O1": {"Vzz_1e21_V_per_m2": 14.6, "asymmetry": 0.28, "Vzz_axis": "towards a neighbouring S", "isotope": "17O", "quadrupole_coupling_size_MHz": 9.01, "highest_NQR_line_MHz": 2.66}, "O2": {"Vzz_1e21_V_per_m2": 13.7, "asymmetry": 0.11, "Vzz_axis": "towards a neighbouring S", "isotope": "17O", "quadrupole_coupling_size_MHz": 8.48, "highest_NQR_line_MHz": 2.54}}}, "structure": {"cell": {"a": 6.551, "b": 6.965, "c": 6.265}, "sites": [["Fe", "4c", 0, 0.1041, 0.25], ["S", "4c", 0, 0.6811, 0.25], ["O", "8f", 0, 0.1847, 0.5639], ["O", "8g", 0.1816, 0.5594, 0.25]], "relaxed_in": "r²SCAN+U (U = 2.5 eV on Fe)", "starting_structure": "a calculated one from the Alexandria database"}, "ground_state": {"method": "r²SCAN+U", "program": "dft", "energy_above_hull_meV_per_atom": 45, "magnetic_order": "antiferromagnetic"}, "notes_on_the_results": {"notes": ["By Löwdin's projections, O1's p orbital along the axis of Vzz holds 1.47 electrons, and the two across it 1.82 each on average; O2's p orbital along the axis of Vzz holds 1.46 electrons, and the two across it 1.79 each on average. These counts move charge from anions to cations, so they compare only between sites with like neighbours, and to about 0.03 electron. In our tests such counts followed large changes of a gradient, but not always those of about 10%.", "The remaining notes are on the crystal's structure and ground state.", "The crystal lies 45 meV per atom above another structure of this formula, one from the Materials Project in space group Cmcm too but with its atoms arranged differently.", "The electrons with a U may settle in several states, and this is the lowest that a search found in this cell."]}, "run_times": {"this_property": ["r²SCAN+U single point with electric field gradients (24 atoms, 128 k-points, spin-polarised): 43 s on 16 vCPUs (Intel Xeon).", "r²SCAN+U single point (24 atoms, 128 k-points, spin-polarised): 61 s on 16 vCPUs (Intel Xeon).", "Together these used 28 vCPU-minutes."]}}